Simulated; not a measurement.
{"material": "amorphous Si₇₆B₂₄ oxynitride with 40% N", "nominal_atomic_percent": {"B": 9.35, "N": 24.42, "O": 36.62, "Si": 29.61}, "how_its_cells_were_made": "The learned potential PET-MAD-S 1.6 cooled 6 melts of about 100 atoms (starting temperature 4000 to 4500 K) at 110 to 120 K/ps, with its pressure corrected to DFT's, to 45% of their starting temperature, and then to 300 K in a few ps. VASP, in r²SCAN+rVV10 without spin, then relaxed each glass's atoms and volume at 0 K. Springs kept the hot anions from pairing. So fast a quench leaves more disorder than a real glass has, and the composition may really crystallise or unmix.", "cell": "Number 6 of 6. One cell's values scatter about the glass's.", "atoms_in_the_cell": {"B": 9, "N": 23, "O": 35, "Si": 28}, "structure": {"method": "A learned potential's quench, last relaxed in r²SCAN+rVV10 by our DFT code.", "cubic_cell_side_angstrom": 10.538, "positions_angstrom": {"B": [[0.91, 8.36, 7.05], [1.6, 10.32, 2.45], [1.56, 0.14, 7.86], [8.32, 5.96, 9.67], [0.01, 3.44, 3.14], [3.83, 0.53, 1.75], [6.11, 0.36, 2.9], [2.3, 2.28, 2.57], [10.14, 9.96, 9.28]], "N": [[7.8, 7.22, 10.15], [7.54, 5.39, 4.01], [10.07, 8.54, 9.2], [0.78, 7.5, 3.21], [7.43, 4.76, 9.61], [5.3, 1.16, 6.58], [2.97, 7.14, 1.46], [9.19, 2.93, 2.88], [5.06, 1.17, 2.2], [7.82, 2.19, 0.53], [0.02, 8.63, 5.93], [2.59, 4.46, 7.22], [5.91, 6.94, 5.07], [6.16, 0.51, 4.33], [2.5, 0.91, 2.21], [1.15, 7.05, 7.77], [4.54, 9.37, 6.01], [8.92, 10.34, 10.01], [0.57, 0.39, 8.86], [9.04, 9.01, 4.03], [10.34, 4.87, 3.31], [7.55, 9.51, 6.42], [2.45, 1.15, 7.27]], "O": [[9.09, 2.13, 8.76], [8.98, 8.56, 1.42], [3.88, 9.99, 0.94], [6.02, 8.98, 10.52], [3.32, 3.18, 2.25], [0.93, 5.85, 5.49], [4.53, 0.34, 9.08], [10.49, 2.12, 0.48], [9.61, 5.87, 9.2], [5.75, 3.68, 1.24], [1.34, 9.4, 1.45], [3.69, 8.29, 9.59], [6.99, 10.07, 2.28], [5.12, 5.25, 8.18], [2.45, 5.44, 3.5], [1.14, 2.71, 3.14], [1.78, 9.41, 7.38], [9.4, 0.44, 2.2], [8.07, 4.85, 1.5], [6.9, 0.61, 8.78], [6.61, 7.39, 2.19], [0.75, 7.0, 0.27], [3.01, 5.67, 9.65], [3.74, 7.78, 3.91], [5.22, 6.47, 0.18], [3.6, 3.07, 8.92], [3.55, 1.28, 4.87], [8.49, 7.01, 6.05], [1.12, 10.11, 3.73], [6.1, 2.89, 8.41], [0.99, 3.01, 8.69], [4.9, 5.64, 2.87], [5.35, 3.11, 3.99], [3.34, 6.86, 6.3], [7.19, 4.86, 6.78]], "Si": [[4.39, 7.73, 5.42], [8.76, 8.61, 5.72], [4.91, 2.88, 2.37], [5.59, 1.36, 8.28], [6.53, 4.44, 8.21], [3.67, 4.69, 8.55], [7.3, 6.02, 5.63], [7.23, 3.83, 0.53], [8.08, 1.21, 9.66], [4.57, 9.58, 10.1], [2.34, 2.83, 7.85], [3.52, 6.49, 2.92], [8.54, 9.65, 2.56], [1.37, 7.77, 1.58], [0.95, 5.93, 3.89], [1.99, 5.99, 6.7], [0.25, 7.02, 9.22], [3.66, 0.37, 6.26], [8.68, 4.6, 2.99], [0.21, 8.82, 4.21], [8.78, 8.65, 10.35], [6.24, 6.38, 3.42], [3.68, 6.9, 10.47], [9.21, 1.89, 1.54], [6.41, 7.48, 0.56], [6.19, 10.13, 5.82], [0.03, 1.95, 9.4], [5.13, 1.75, 4.83]]}}, "density": {"method": "The volume that VASP's r²SCAN+rVV10 gave after the learned potential's quench.", "known_error": "It was 4% from the measured density (root mean square) in 45 oxide glasses and dense films.", "g_per_cm3": 2.51}, "thermal_conductivity": {"method": "Calculated by the harmonic theory of Allen and Feldman, in r²SCAN+rVV10 without spin, by our plane-wave PAW DFT code. That relaxed the cell's atoms again at its volume, to 0.003 eV/Å, and found its force constants by perturbation theory, at 500 eV and Γ. They were interpolated to 4×4×4 wavevectors, with the long-ranged forces of the Born charges. A mode's diffusivity sums its couplings to the others by the heat flux, and we gave that sum's delta function a Gaussian's standard deviation of 1.9 meV, which is four spacings of the lower half of the modes. The modes have Bose–Einstein statistics, and the structure is frozen at every temperature. Anharmonicity, the long free paths of sound waves, any electrons' heat and a film's interfaces are left out.", "known_error": "It usually reads low, and it failed its check on films. For about 55 bulk oxide glasses at room temperature, it gave a median 0.8 of the measured value, and 0.65 to 1.1 for eight in ten. About a quarter of those were measured as diffusivities, which we multiplied by our own heat capacities. For 19 oxide and nitride films the median was 0.8 too, but that range was 0.5 to 1.6, and it predicted the changes between one laboratory's films no better than assuming none. In–Zn and In–Ga–Zn oxides read 0.45 to 0.75, and no oxide of Hf or Zr could be checked. Other temperatures are nearly unchecked, and the cold values can be much lower still, as Si₃N₄'s was at 100 K.", "at_300_k_w_per_m_k": 0.975, "along_x_y_and_z_at_300_k_w_per_m_k": [1.07, 1.01, 0.848], "by_temperature_w_per_m_k": {"100 K": 0.398, "150 K": 0.602, "200 K": 0.76, "250 K": 0.881, "300 K": 0.975, "400 K": 1.11, "500 K": 1.19, "600 K": 1.25}}, "dielectric_response": {"method": "Perturbation theory in r²SCAN+rVV10 by our DFT code, on a shifted 2×2×2 mesh, with the ions' part from the harmonic modes at Γ. One soft mode can dominate that part in a cell.", "known_error": "These weren't themselves checked against measurements. In 356 oxide cells both constants were a median 2% above those of a method in VASP, whose static constant erred by about 25% against measured oxides. That one was 1.6 to 1.8 times too high for five of nine films with much La or Zr, and only 0.4 to 0.6 of the four highest measured constants, those of Nb₂O₅, SrTa₂O₆, LaLuO₃ and a bismuth borate.", "electronic_dielectric_constant": 2.83, "static_dielectric_constant": 5.19, "mean_born_charges_e": {"B": 2.16, "N": -2.09, "O": -1.75, "Si": 3.21}}, "run_times": ["r²SCAN+rVV10 relaxation, perturbation theory with a field and Allen–Feldman sums in our DFT code (95 atoms): 321 s on 16 vCPUs (AMD EPYC)."]}